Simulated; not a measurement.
{"formula": "Y2InP", "space_group": "R-3m", "property": "plasma frequency and Fermi velocity", "method": {"name": "r²SCAN+rVV10", "program": "The DFT code and BoltzTraP2 26.3.1", "known_error": "In our tests on 28 metals, its plasma frequencies missed the measured ones by 13% in the median and were mostly too high, most of all in the magnets Fe and FeSn, at 1.7 and 2.6 times the measured."}, "notes": ["BoltzTraP2 interpolated the bands from 264 irreducible k-points. The sums over the Fermi surface are at 300 K, without spin–orbit coupling. The plasma frequency is Drude's, unscreened. All electrons are taken to have one mean free path λ, which isn't calculated. Correlations that make electrons heavier are left out."], "structure": {"cell": {"a": 3.904, "c": 23.641}, "sites": [["Y", "6c", 0, 0, 0.2347], ["In", "3a", 0, 0, 0], ["P", "3b", 0, 0, 0.5]], "relaxed_in": "r²SCAN+rVV10", "starting_structure": "a calculated one from the Alexandria database"}, "values": {"plasma_frequency_eV": 3.89, "rms_fermi_velocity_1e5_m_per_s": 6.03, "resistivity_times_mean_free_path_1e-16_ohm_m2": 20.3, "lowest_plasma_frequency_eV": 3.02, "highest_plasma_frequency_eV": 4.26, "resistivity_times_mean_free_path_along_best_axis_1e-16_ohm_m2": 17.8, "resistivity_times_mean_free_path_along_worst_axis_1e-16_ohm_m2": 28.1}, "ground_state": {"method": "r²SCAN+rVV10", "program": "dft", "energy_above_hull_meV_per_atom": 76, "magnetic_order": "none"}, "notes_on_the_results": {"notes": ["The plasma frequency is 4.26 eV in the ab plane and 3.02 along c, with a root mean square of 3.89. On their own k-mesh, these sums have 0.41 states per eV and atom at the Fermi level.", "The resistivity times λ is 17.8 × 10⁻¹⁶ Ω m² in the ab plane and 28.1 along c, with a harmonic mean of 20.3."]}, "run_times": {"this_property": ["r²SCAN+rVV10 single point with band energies, 3 runs (4 atoms, 400 k-points): from 8 s (bands at 80 k-points) to 14 s (bands at 320 k-points) on 4 vCPUs (AMD EPYC), summing to 36 s.", "BoltzTraP2, band interpolation and Boltzmann transport, 2 runs (4 atoms, 3 bands): 6 s (80 irreducible k-points) and 7 s (264 irreducible k-points) on 4 vCPUs (Intel Xeon).", "Together these used 3.3 vCPU-minutes."]}}